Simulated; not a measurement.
{"formula": "ZnGaBi", "space_group": "F-43m", "property": "Bader charges", "method": {"name": "r²SCAN, with Bader's analysis of the density", "program": "our DFT code", "known_error": "In our tests on over 100 crystals, our DFT code's and VASP's mean charges of an element differed by 0.01 e in the median, and by about 0.3 e at most, in perchlorates, where our DFT code's match a calculation with all the electrons."}, "notes": ["A Bader charge is not an oxidation state: in a salt it's usually smaller, and in an alloy it also counts how the atoms share the space.", "Our own script averages the atoms' charges, and gives any maximum of the density on a bond between two like atoms of a non-metal or metalloid to those atoms.", "Electrons between the atoms, as in an electride, count as an atom's unless the density has a maximum there.", "The values leave out spin–orbit coupling."], "caution": "The crystal's structure or ground state is in some doubt; see the notes after the results.", "values": {"mean_charges_e": {"Zn": 0.1, "Ga": 0.09, "Bi": -0.19}, "mean_basin_volumes_Å3": {"Zn": 16.9, "Ga": 22.5, "Bi": 33.0}}, "structure": {"cell": {"a": 6.616}, "sites": [["Zn", "4a", 0, 0, 0], ["Ga", "4c", 0.25, 0.25, 0.25], ["Bi", "4d", 0.75, 0.75, 0.75]], "relaxed_in": "r²SCAN", "starting_structure": "a calculated one from the Alexandria database"}, "ground_state": {"method": "r²SCAN", "program": "our DFT code", "energy_above_hull_meV_per_atom": 153, "magnetic_order": "none"}, "notes_on_the_results": {"notes": ["The remaining notes are on the crystal's structure and ground state.", "The ground state's bands, in r²SCAN, touch or overlap only slightly, and that functional can close a real gap."]}, "run_times": {"this_property": ["Our DFT code, r²SCAN single point with Bader charges (3 atoms, 8×8×8 k-mesh): 3 s on 4 vCPUs (AMD EPYC)."]}}